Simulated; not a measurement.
{"material": "amorphous SiO₂/largely crystalline HfO₂ with an oxide layer of 75% Lu and 25% Al", "family": "dipole layers between amorphous silica and largely crystalline hafnia", "design": {"dopant": "Al", "codopant": "Lu", "share": 75}, "added_cations_1e14_per_cm2": {"Al": 1.81, "Lu": 5.44}, "method": "Learned potentials made this structure. NEP89 quenched the two films, and PET-MAD relaxed them, and then, with every mass set to 25 u, melted the middle of the stack at 5000 K, held it at 3200 K for 4.5 ps, cooled it to 1400 K in 9 ps and then to 100 K, and relaxed it. r²SCAN at 500 eV (PAW, Γ point, dipole correction) then relaxed it for up to 12 steps, towards 0.12 eV/Å. Atoms tagged 0 stayed where the potentials put them, and those tagged 2 moved as one body. The undoped stacks' and crystalline oxides' values were calculated beforehand in the DFT code, with the same PAW files. A threshold shift is the vacuum step of a blank, which is the same stack with a layer of HfO₂, less this stack's.", "check_against_measurements": "This method missed its check: for six elements, differences between mean shifts were 0.32 V off, where 0.25 was allowed and predicting no change gives 0.44. That supports a large change's direction, and not its size. The other quantities are unchecked. Measured with Al alone, in other stacks: +40 mV for each 10¹⁴/cm² (Suarez-Segovia et al., IEEE Electron Device Letters), and +0.12 V for 0.56 nm of its oxide (Zheng et al., IEEE Transactions on Electron Devices, 2022). No measured shift was compared for Lu.", "limits": "There is no silicon channel, gate metal or fixed charge, and the layer was put at the interface by hand. The potentials have no explicit long-range electrostatics. PET-MAD's energies favour large dipoles more than r²SCAN's do, so it probably exaggerates differences between layers. The slab's free faces can set its gap. The melt's height is fixed by an assumed volume for each oxide, which the added thickness mostly repeats.", "note": "This is one small glass. Its step scatters from glass to glass by 0.6 to 1.2 V, depending on the layer, so only the mean of many is a prediction. A state's shares are as the DFT code divides it among the atoms, and another division would give other shares.", "zero_of_the_shifts": "The blank only adds HfO₂ to HfO₂, which should shift nothing, yet its vacuum step lies 0.26 ± 0.05 V from that of the stack with no layer, for an unknown cause. So the zero of these shifts is unsure by about that much, and those from the blank were mostly more negative than the measured ones. This layer's mean shift is negative from the blank and positive from the stack with no layer, so the calculation doesn't show which way it moves a threshold.", "threshold_shift_of_all_cells_V": {"mean": -0.116, "standard_error": 0.075, "cells": 128, "mean_from_the_stack_with_no_layer": 0.149}, "r2SCAN": {"vacuum_step_hafnia_less_silica_eV": -1.06, "slab_gap_eV": 3.815, "highest_filled_state_shares": {"O": 0.94, "Si": 0.0, "Hf": 0.06, "Lu": 0.0, "Al": 0.0}, "lowest_empty_state_shares": {"O": 0.42, "Si": 0.0, "Hf": 0.57, "Lu": 0.0, "Al": 0.0}, "threshold_shift_V": -0.63, "largest_force_left_eV_per_angstrom": 0.095, "dopants": {"Al": {"effective_coordination_number": 4.33, "oxygen_bond_angstrom": 1.812, "share_of_its_oxygens_on_Si": 0.25, "share_of_its_oxygens_on_Hf": 0.62}, "Lu": {"effective_coordination_number": 4.32, "oxygen_bond_angstrom": 2.147, "share_of_its_oxygens_on_Si": 0.52, "share_of_its_oxygens_on_Hf": 0.61}}, "Si_O_Si_bridges": 38, "oxygens_on_one_Si": 19, "O_O_bonds": 0}, "structure_from_the_learned_potentials": {"cell_angstrom": [10.5, 10.5, 29.0], "elements": "O O O O O O O O O Si O O Si Si O Si Si Si O O O O O O O Si O O O O O Si O O O O O O O O O O Si Si Si O Si O O O Si O O O Si Si O O Si Si Si O Si O Si Si O O Si O Si Si O Hf O O O O O O O Hf Hf O O O Hf Hf O Hf O O O Hf Hf O Hf O O O Hf O O O O O O Hf O O O O Hf O O Hf O Hf Hf O O O O Hf O Hf O O O O O Hf O Hf Hf O Hf Hf O Hf O Hf O O O Lu Al O Lu Lu O O Lu O O O Lu O O Lu O O O Al", "tags": "10010001001010111010110111011000110111100011001000000010111011111011000022212112122111212112221111111212121121222111112212211211122222122122212211111111111111111111", "positions_angstrom": [[2.604, 2.451, 10.273], [7.977, 2.748, 6.982], [0.426, 9.484, 7.565], [2.389, 5.423, 15.689], [2.584, 2.646, 5.855], [4.185, 0.449, 6.316], [9.515, 9.741, 5.378], [1.644, 5.855, 9.981], [2.039, 4.202, 7.881], [7.746, 1.691, 8.178], [0.174, 1.717, 10.005], [6.371, 1.012, 7.721], [1.716, 1.246, 9.576], [0.568, 9.525, 5.938], [3.702, 10.484, 13.397], [5.29, 4.975, 9.769], [1.98, 6.169, 11.568], [9.56, 9.828, 8.352], [4.5, 8.641, 10.661], [1.297, 8.131, 5.441], [8.52, 6.084, 10.27], [4.74, 0.834, 10.293], [8.597, 4.931, 5.741], [8.738, 0.382, 11.531], [7.938, 2.199, 9.758], [4.096, 2.249, 10.926], [0.085, 3.268, 6.353], [7.828, 5.56, 12.793], [5.991, 6.315, 10.854], [8.351, 9.051, 7.597], [9.152, 0.88, 8.182], [5.559, 10.349, 6.974], [3.792, 2.374, 12.504], [1.514, 4.882, 12.377], [2.138, 6.81, 7.616], [1.974, 10.394, 10.371], [9.484, 9.21, 9.838], [8.929, 1.448, 14.9], [0.817, 0.399, 13.46], [9.245, 4.48, 8.325], [2.243, 1.184, 8.007], [7.773, 6.522, 7.692], [7.67, 6.531, 11.569], [4.783, 7.326, 11.608], [9.147, 3.828, 6.816], [1.614, 5.299, 5.558], [7.917, 0.278, 15.509], [8.038, 7.598, 5.355], [1.598, 0.23, 5.605], [6.657, 4.666, 8.952], [1.607, 3.85, 6.363], [4.051, 5.562, 8.875], [10.165, 6.702, 6.721], [6.602, 9.758, 5.834], [9.207, 1.788, 10.776], [1.216, 6.734, 6.281], [9.473, 2.818, 11.999], [7.971, 8.127, 11.772], [5.26, 9.826, 9.808], [2.69, 1.112, 6.438], [5.788, 7.079, 17.02], [3.648, 6.201, 11.543], [8.251, 9.473, 10.878], [5.279, 7.76, 13.029], [1.918, 6.902, 16.094], [8.066, 5.465, 8.872], [4.956, 3.587, 10.506], [6.844, 9.775, 10.145], [8.619, 6.443, 6.319], [5.19, 9.317, 8.206], [2.451, 5.576, 8.629], [8.099, 9.102, 5.985], [5.529, 3.915, 21.828], [4.059, 7.416, 23.215], [2.763, 2.168, 23.59], [5.381, 7.029, 18.616], [5.206, 9.165, 23.64], [1.639, 5.52, 19.914], [6.643, 10.321, 14.721], [8.058, 3.917, 21.638], [4.237, 2.362, 19.629], [6.645, 5.665, 22.118], [1.394, 2.168, 22.115], [2.225, 2.429, 14.674], [2.73, 3.227, 17.507], [9.198, 6.682, 18.965], [1.396, 9.167, 22.113], [0.246, 0.346, 15.33], [10.457, 2.165, 23.642], [3.071, 9.285, 17.215], [4.23, 5.034, 19.552], [2.764, 9.17, 23.587], [2.762, 5.671, 23.589], [4.059, 0.415, 23.218], [6.065, 3.837, 19.427], [2.548, 8.256, 15.401], [0.769, 0.486, 18.932], [10.488, 3.796, 14.488], [1.339, 2.227, 19.987], [10.411, 4.129, 17.551], [4.419, 0.193, 19.876], [2.809, 7.417, 21.63], [4.912, 8.351, 16.504], [5.204, 5.664, 23.64], [5.501, 0.502, 18.246], [8.013, 5.668, 23.594], [6.734, 2.036, 20.085], [2.671, 3.692, 19.486], [0.279, 3.918, 21.828], [8.628, 9.231, 18.887], [0.28, 7.418, 21.827], [10.457, 9.167, 23.64], [9.31, 7.417, 23.22], [1.104, 9.431, 19.992], [3.735, 0.311, 15.958], [1.346, 3.757, 16.011], [1.563, 7.622, 12.09], [8.941, 2.723, 17.045], [4.058, 3.914, 23.218], [8.059, 0.417, 21.636], [7.666, 0.946, 17.004], [8.015, 2.169, 23.595], [8.06, 7.416, 21.636], [7.598, 0.419, 19.052], [6.915, 5.604, 20.073], [6.646, 2.167, 22.12], [6.376, 9.36, 20.047], [0.948, 9.768, 17.109], [0.332, 6.935, 16.145], [2.808, 0.417, 21.632], [5.531, 0.417, 21.828], [9.311, 0.415, 23.219], [0.28, 0.417, 21.824], [1.394, 5.668, 22.114], [7.39, 7.52, 19.387], [5.205, 2.166, 23.645], [6.647, 9.166, 22.118], [4.246, 1.842, 17.246], [5.533, 7.416, 21.827], [9.309, 3.916, 23.222], [8.014, 9.169, 23.593], [3.384, 6.884, 19.497], [2.806, 3.917, 21.634], [10.456, 5.667, 23.643], [0.358, 1.84, 16.633], [9.558, 8.075, 17.261], [5.913, 4.01, 15.962], [9.393, 1.391, 18.82], [4.905, 9.191, 14.518], [1.198, 2.93, 12.789], [7.625, 3.68, 15.628], [5.581, 3.381, 17.571], [9.604, 4.754, 19.458], [2.524, 7.214, 17.688], [4.864, 2.641, 15.297], [5.622, 5.738, 16.149], [8.6, 3.809, 13.716], [3.722, 8.906, 19.275], [2.858, 0.567, 18.394], [2.051, 9.639, 12.288], [7.987, 3.751, 18.507], [9.105, 9.623, 15.693], [7.365, 7.498, 17.243], [3.77, 1.642, 14.172]]}, "structure_after_r2SCAN": {"cell_angstrom": [10.5, 10.5, 29.0], "elements": "O O O O O O O O O Si O O Si Si O Si Si Si O O O O O O O Si O O O O O Si O O O O O O O O O O Si Si Si O Si O O O Si O O O Si Si O O Si Si Si O Si O Si Si O O Si O Si Si O Hf O O O O O O O Hf Hf O O O Hf Hf O Hf O O O Hf Hf O Hf O O O Hf O O O O O O Hf O O O O Hf O O Hf O Hf Hf O O O O Hf O Hf O O O O O Hf O Hf Hf O Hf Hf O Hf O Hf O O O Lu Al O Lu Lu O O Lu O O O Lu O O Lu O O O Al", "tags": "10010001001010111010110111011000110111100011001000000010111011111011000022212112122111212112221111111212121121222111112212211211122222122122212211111111111111111111", "positions_angstrom": [[2.552, 2.312, 10.374], [7.977, 2.748, 6.982], [0.426, 9.484, 7.565], [2.392, 5.419, 15.414], [2.584, 2.646, 5.855], [4.185, 0.449, 6.316], [9.515, 9.741, 5.378], [1.624, 5.828, 9.961], [2.039, 4.202, 7.881], [7.746, 1.691, 8.178], [0.17, 1.606, 10.005], [6.371, 1.012, 7.721], [1.706, 1.143, 9.563], [0.568, 9.525, 5.938], [3.674, 10.439, 13.166], [5.283, 4.95, 9.74], [1.943, 6.102, 11.552], [9.56, 9.828, 8.352], [4.458, 8.59, 10.616], [1.297, 8.131, 5.441], [8.502, 6.077, 10.275], [4.729, 0.794, 10.241], [8.597, 4.931, 5.741], [8.685, 0.362, 11.516], [7.914, 2.184, 9.748], [4.111, 2.194, 10.902], [0.085, 3.268, 6.353], [7.747, 5.544, 12.772], [5.957, 6.274, 10.808], [8.351, 9.051, 7.597], [9.152, 0.88, 8.182], [5.559, 10.349, 6.974], [3.952, 2.375, 12.474], [1.535, 4.77, 12.3], [2.138, 6.81, 7.616], [1.963, 10.231, 10.228], [9.469, 9.196, 9.831], [8.95, 1.509, 14.67], [0.778, 0.397, 13.21], [9.245, 4.48, 8.325], [2.243, 1.184, 8.007], [7.773, 6.522, 7.692], [7.631, 6.524, 11.559], [4.762, 7.278, 11.555], [9.147, 3.828, 6.816], [1.614, 5.299, 5.558], [7.931, 0.334, 15.243], [8.038, 7.598, 5.355], [1.598, 0.23, 5.605], [6.657, 4.666, 8.952], [1.607, 3.85, 6.363], [4.051, 5.562, 8.875], [10.165, 6.702, 6.721], [6.602, 9.758, 5.834], [9.186, 1.733, 10.734], [1.216, 6.734, 6.281], [9.473, 2.813, 11.886], [7.972, 8.106, 11.77], [5.24, 9.786, 9.8], [2.69, 1.112, 6.438], [5.767, 7.072, 16.729], [3.606, 6.191, 11.561], [8.23, 9.443, 10.867], [5.373, 7.712, 12.928], [1.913, 6.905, 15.786], [8.066, 5.465, 8.872], [4.909, 3.533, 10.387], [6.817, 9.718, 10.145], [8.619, 6.443, 6.319], [5.19, 9.317, 8.206], [2.451, 5.576, 8.629], [8.099, 9.102, 5.985], [5.513, 3.908, 21.548], [4.044, 7.408, 22.935], [2.748, 2.161, 23.31], [5.364, 7.011, 18.322], [5.19, 9.158, 23.361], [1.611, 5.525, 19.635], [6.665, 10.427, 14.408], [8.043, 3.91, 21.358], [4.208, 2.35, 19.353], [6.63, 5.658, 21.839], [1.379, 2.161, 21.835], [2.159, 2.31, 14.516], [2.731, 3.24, 17.259], [9.175, 6.684, 18.644], [1.38, 9.16, 21.833], [0.266, 0.398, 15.104], [10.441, 2.158, 23.362], [3.057, 9.283, 16.937], [4.213, 5.045, 19.306], [2.749, 9.163, 23.308], [2.747, 5.664, 23.309], [4.043, 0.408, 22.938], [6.067, 3.85, 19.185], [2.543, 8.265, 15.102], [0.758, 0.503, 18.643], [10.477, 3.765, 14.327], [1.328, 2.226, 19.711], [10.424, 4.147, 17.322], [4.4, 0.18, 19.609], [2.793, 7.41, 21.351], [4.906, 8.367, 16.243], [5.188, 5.657, 23.361], [5.491, 0.491, 17.989], [7.998, 5.661, 23.314], [6.705, 2.024, 19.807], [2.659, 3.7, 19.222], [0.263, 3.911, 21.549], [8.592, 9.218, 18.575], [0.264, 7.41, 21.548], [10.442, 9.16, 23.361], [9.294, 7.41, 22.941], [1.102, 9.448, 19.7], [3.76, 0.331, 15.685], [1.343, 3.767, 15.798], [1.441, 7.517, 12.076], [8.939, 2.736, 16.849], [4.042, 3.907, 22.939], [8.044, 0.41, 21.356], [7.656, 0.964, 16.744], [8.0, 2.162, 23.316], [8.045, 7.409, 21.356], [7.579, 0.408, 18.788], [6.906, 5.619, 19.802], [6.631, 2.16, 21.841], [6.357, 9.344, 19.774], [0.935, 9.758, 16.821], [0.324, 6.933, 15.83], [2.793, 0.41, 21.352], [5.515, 0.41, 21.549], [9.296, 0.408, 22.939], [0.265, 0.41, 21.545], [1.378, 5.661, 21.835], [7.369, 7.519, 19.088], [5.19, 2.159, 23.365], [6.631, 9.159, 21.838], [4.251, 1.863, 17.031], [5.517, 7.409, 21.548], [9.293, 3.909, 22.942], [7.999, 9.162, 23.314], [3.36, 6.887, 19.204], [2.791, 3.91, 21.354], [10.44, 5.66, 23.363], [0.351, 1.829, 16.479], [9.527, 8.071, 16.94], [5.873, 4.016, 15.732], [9.363, 1.384, 18.588], [4.956, 9.235, 14.291], [1.176, 2.805, 12.605], [7.589, 3.67, 15.475], [5.556, 3.422, 17.35], [9.631, 4.789, 19.211], [2.511, 7.214, 17.385], [4.84, 2.641, 15.116], [5.575, 5.74, 15.857], [8.583, 3.767, 13.593], [3.71, 8.894, 18.975], [2.851, 0.559, 18.113], [2.005, 9.524, 12.179], [7.997, 3.764, 18.292], [9.1, 9.669, 15.417], [7.343, 7.484, 16.931], [3.747, 1.557, 14.064]]}, "run_times": ["melt and quench of 2 cells with the learned potential PET-MAD, 64 runs (164 atoms): 2,341 to 5,345 s each on 4 vCPUs (AMD EPYC, Intel Xeon).", "r²SCAN relaxation, 128 runs (164 atoms): 129 to 1,800 s each on 16 vCPUs (AMD EPYC, Intel Xeon).", "HSE06 single point, 4 runs (164 atoms): 453 to 1,175 s each on 16 vCPUs (AMD EPYC, Intel Xeon)."]}